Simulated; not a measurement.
{"formula": "PdIr2S4", "space_group": "Pnma", "property": "effective masses", "method": {"name": "r²SCAN without spin–orbit coupling or phonons, as the bare bands' conductivity masses, averaged over each edge's carriers at 300 K", "program": "The DFT code and BoltzTraP2 26.3.1"}, "notes": ["A carrier's mass is the harmonic mean over directions.", "The distance to the next band is the least at one k-point, among the states within 0.1 eV of the edge.", "Spin–orbit coupling on its heavy atoms can change the masses markedly.", "Coordinates of k are in the reciprocal axes of the conventional cell."], "caution": "Some of these results are doubtful; see the notes after them.", "structure": {"cell": {"a": 11.812, "b": 3.594, "c": 11.411}, "sites": [["Pd", "4c", 0.1221, 0.25, 0.0664], ["Ir", "4c", 0.1049, 0.25, 0.4164], ["Ir", "4c", 0.1576, 0.25, 0.7789], ["S", "4c", 0.0288, 0.25, 0.6112], ["S", "4c", 0.2159, 0.25, 0.2349], ["S", "4c", 0.2747, 0.25, 0.9456], ["S", "4c", 0.4403, 0.25, 0.3678]], "relaxed_in": "r²SCAN", "starting_structure": "a calculated one from the Alexandria database"}, "values": {"electron_mass_mₑ": 0.95, "electron_masses_by_direction_mₑ": {"along b": 0.68, "along a": 0.99, "along c": 1.5}, "electron_density_of_states_mass_mₑ": 1.6, "effective_density_of_conduction_states_at_300_K_per_cm3": 5.1e+19, "conduction_bottom_at": "near k = (0, 0.39, 0)", "distance_to_the_next_conduction_band_eV": 0.02, "hole_mass_mₑ": 2.3, "hole_masses_by_direction_mₑ": {"along b": 1.7, "along c": 2.5, "along a": 2.9}, "hole_density_of_states_mass_mₑ": 4.8, "effective_density_of_valence_states_at_300_K_per_cm3": 2.6e+20, "valence_top_at": "near k = (0, 0.17, 0.41)", "distance_to_the_next_valence_band_eV": 0.0}, "ground_state": {"method": "r²SCAN", "program": "dft", "energy_above_hull_meV_per_atom": 49, "magnetic_order": "none"}, "notes_on_the_results": {"notes": ["The gap of these bands, 0.50 eV, is well under HSE06's with spin–orbit coupling, 1.18, so their edges may be other states than the real ones, or have other shapes.", "The remaining notes are on the crystal's structure and ground state.", "At its size, the gap in r²SCAN is typically 20 to 40% too narrow, by our tests, and can be under half the real one."], "on_the_method": {"known_error": "These bands' gap is far from HSE06's, which our tests don't cover, and a light band's mass can then be off by a factor of two or more."}}, "run_times": {"this_property": ["r²SCAN single point with band energies, 6 runs (28 atoms, 48 k-points): from 14 s (bands at 28 k-points) to 1.9 min (bands at 320 k-points) on 16 vCPUs, summing to 6.4 min.", "r²SCAN single point with band energies (28 atoms, 48 k-points, bands at 1 k-point): 41 s on 4 vCPUs (Intel Xeon).", "BoltzTraP2, band interpolation and Boltzmann transport (28 atoms, 11 bands, 633 irreducible k-points): 13 s on 4 vCPUs (AMD EPYC).", "Together these used 1.8 vCPU-hours."]}}